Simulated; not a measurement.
{"formula": "PuI2Cl", "space_group": "Immm", "property": "effective masses", "method": {"name": "r²SCAN+rVV10 without spin–orbit coupling or phonons, as the bare bands' conductivity masses, averaged over each edge's carriers at 300 K", "program": "The DFT code and BoltzTraP2 26.3.1"}, "notes": ["The layers lie in the ab plane.", "A carrier's mass is the harmonic mean over directions.", "The distance to the next band is the least at one k-point, among the states within 0.1 eV of the edge.", "A density-of-states mass is that of one band with both spins which would hold as many carriers.", "The moments are held in their order, which a real crystal may have lost at 300 K. Another order, even of nearly the same energy, can halve or double a heavy mass.", "Values are capped at 50 mₑ. A heavier mass is only rough, and the interpolation's noise can make it far too light.", "In reality an actinide's 5f bands are much changed by spin–orbit coupling and by correlation, which are left out, so the figures for any edge that is made of them are only a rough guide.", "Coordinates of k are in the reciprocal axes of the conventional cell.", "The remaining notes are on the crystal's structure and ground state.", "A partly filled 5f shell has several states in r²SCAN, and a calculation can end in one that is up to 0.1 eV per atom above the lowest, with another gap and another ranking of the magnetic orders.", "r²SCAN puts the filled 5f levels of plutonium too high and the empty ones too low, so the real gap may be much wider than r²SCAN's, as it was by 1.5 to 2 eV in our tests of three dioxides.", "With spin–orbit coupling a gap in r²SCAN+rVV10 is usually too narrow, so it needn't be nearer the real one than the gap without.", "r²SCAN+rVV10 can choose the wrong magnetic order, or give one to a crystal that really has none."], "caution": "Some of these results are doubtful; see the notes after them.", "structure": {"cell": {"a": 4.47, "b": 5.451, "c": 13.178}, "sites": [["Pu", "2a", 0, 0, 0], ["I", "4j", 0.5, 0, 0.1624], ["Cl", "2d", 0.5, 0, 0.5]], "relaxed_in": "r²SCAN+rVV10", "starting_structure": "a calculated one from the Alexandria database"}, "values": {"electron_mass_mₑ": 6.3, "electron_masses_by_direction_mₑ": {"along b": 3.1, "along a": 7.0, "along c": "over 50"}, "electron_mass_within_layers_mₑ": 4.3, "electron_density_of_states_mass_mₑ": 10, "effective_density_of_conduction_states_at_300_K_per_cm3": 8e+20, "conduction_bottom_at": "zone-boundary point k = (0.5, 0.5, 0)", "distance_to_the_next_conduction_band_of_its_spin_eV": 0.0, "distance_to_the_conduction_bottom_of_the_other_spin_eV": 1.69, "hole_mass_mₑ": 11, "hole_masses_by_direction_mₑ": {"along b": 5.0, "along a": 19, "along c": "over 50"}, "hole_mass_within_layers_mₑ": 7.9, "hole_density_of_states_mass_mₑ": 4.1, "effective_density_of_valence_states_at_300_K_per_cm3": 2e+20, "valence_top_at": "Γ", "distance_to_the_next_valence_band_of_its_spin_eV": 0.08, "distance_to_the_valence_top_of_the_other_spin_eV": 0.99}, "ground_state": {"method": "r²SCAN+rVV10", "program": "dft", "energy_above_hull_meV_per_atom": 56, "magnetic_order": "ferromagnetic", "kind_of_order_is_decided_in_this_method": false}, "notes_on_the_results": {"notes": ["Electrons, whose edge lies at the zone-boundary point k = (0.5, 0.5, 0): 3.08 mₑ along b, 7.02 along a and 190 along c, with a harmonic mean of 6.35. Within the layers the mass runs from 3.08 mₑ along b to 7.02 along a, with a harmonic mean of 4.28. Their density-of-states mass, that of one band with both spins which would hold as many carriers as all their valleys do, is 10.1 mₑ. At the edge's own wavevector, the next band of its spin lies 0.01 eV higher. Among the states within 0.1 eV of the edge, that vertical distance falls to zero. The other spin's edge lies about 1.69 eV higher.", "Holes, whose edge lies at Γ: 5.04 mₑ along b, 18.7 along a and 110 along c, with a harmonic mean of 11.5. Within the layers the mass runs from 5.04 mₑ along b to 18.7 along a, with a harmonic mean of 7.93. Their density-of-states mass, that of one band with both spins which would hold as many carriers as all their valleys do, is 4.05 mₑ. At the edge's own wavevector, the next band of its spin lies 0.16 eV lower. Among the states within 0.1 eV of the edge, that vertical distance falls to about 0.08 eV. The other spin's edge lies about 0.99 eV lower.", "HSE06 puts the conduction bottom near k = (0.33, 0.5, 0), so the electrons' masses may differ from these.", "The gap of these bands, 0.79 eV, is well under HSE06's, 2.52, so their edges may be other states than the real ones, or have other shapes.", "The remaining notes are on the crystal's structure and ground state.", "The crystal's relaxation moved far from the starting structure.", "The crystal's relaxation began in space group C2/m with 4 atoms in the primitive cell, and ended within 0.03 Å of the higher symmetry of space group Immm.", "The ground state's moments on plutonium are the spins alone, without the orbital moments that spin–orbit coupling brings. The real moments on plutonium, and their order, may be quite different, or they may vanish.", "The magnetic order is undecided, since the lowest states are too close to rank with confidence."], "on_the_method": {"known_error": "We have no test on magnets or on bands as narrow as its electrons' and holes', whose masses depend strongly on the functional, and whose real carriers often hop as small polarons."}}, "run_times": {"this_property": ["r²SCAN+rVV10 single point with band energies, 5 runs (4 atoms, 288 k-points, spin-polarised): from 34 s (bands at 56 k-points) to 53 s (bands at 320 k-points) on 16 vCPUs (Intel Xeon), summing to 3.8 min.", "r²SCAN+rVV10 single point with band energies (4 atoms, 288 k-points, bands at 1 k-point, spin-polarised): 2.5 min on 4 vCPUs (Intel Xeon).", "BoltzTraP2, band interpolation and Boltzmann transport (4 atoms, 6 bands, 413 irreducible k-points): 7 s on 4 vCPUs (Intel Xeon).", "Together these used 71 vCPU-minutes."]}}